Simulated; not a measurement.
{"formula": "Ta9VO25", "space_group": "I-4", "property": "surface energy and band edges", "of": {"face": "(1 0 0)", "termination": "O, with Ta (out of TaO) at 0.28 Å, O (out of TaO2) at 0.98 Å, half a plane of O at 1.40 Å, TaO (out of TaO2) at 1.94 Å, O (out of TaO) at 2.59 Å and O at 3.05 Å beneath it as cut"}, "method": {"name": "r²SCAN on a slab, with HSE06 for the band edges that are marked so", "program": "dft", "known_error": "In our tests on ten faces, ionisation energies were on average 0.4 eV off in HSE06 and 0.8 in r²SCAN, and up to 1.1 and 1.7 too low (MgO), and seven faces' affinities 0.3 and 0.4 eV off on average, and up to 0.9 and 1.2; the surface energy is untested."}, "notes": ["The band edges are the crystal's own, and leave out the face's states in the gap.", "The cut isn't flat, but goes round some atoms.", "The cut breaks 16.6 Ta–O (2.02 to 2.27 Å) bonds per nm², for the two new faces together.", "The slab is bare and stoichiometric. A learned potential (PET-OMat) chose its cut and starting positions, from which r²SCAN relaxed it, with its middle held. A reconstruction may have been missed.", "The values leave out spin–orbit coupling.", "The remaining notes are on the crystal's structure and ground state.", "In our tests on thirteen oxides of pentavalent V, the gap in r²SCAN was from 13% narrower than the measured one to 30% wider, and more often wider."], "structure": {"cell": {"a": 15.734, "c": 3.828}, "sites": [["Ta", "2a", 0, 0, 0], ["Ta", "8g", 0.1033, 0.2201, 0.9984], ["Ta", "8g", 0.1184, 0.6764, 0.997], ["V", "2c", 0, 0.5, 0.25], ["O", "2b", 0, 0, 0.5], ["O", "8g", 0.0114, 0.7211, 0.9954], ["O", "8g", 0.052, 0.1157, 0], ["O", "8g", 0.0563, 0.4275, 0.4885], ["O", "8g", 0.1128, 0.2524, 0.4975], ["O", "8g", 0.1475, 0.6585, 0.5024], ["O", "8g", 0.1767, 0.7833, 0.0066]], "relaxed_in": "r²SCAN", "starting_structure": "a calculated one from the Materials Project", "slab": {"atoms": 105, "thickness_A": 23.6, "surface_cell": {"a": 3.83, "b": 15.73, "gamma": 90.0}}}, "values": {"surface_energy_J_per_m2": 1.18, "ionisation_energy_eV": 6.08, "electron_affinity_eV": 3.05, "ionisation_energy_hse06_eV": 6.72, "electron_affinity_hse06_eV": 2.65, "gap_at_face_eV": 2.52, "filled_surface_states_above_valence_top_eV": 0.52, "tensile_surface_stress_averaged_over_directions_N_per_m": 2.6, "outer_atoms_move_out_from_slab_middle_A": {"O": 0.26}}, "ground_state": {"method": "r²SCAN", "program": "dft", "energy_above_hull_meV_per_atom": 0, "magnetic_order": "none"}, "notes_on_the_results": {"notes": ["Another cut of this face gives 1.24 J/m²."]}, "run_times": {"this_property": ["The learned potential PET-OMat, first guess at the structure, which DFT may not use (35 atoms): 17 s on 4 vCPUs (AMD EPYC).", "The learned potential PET-OMat, screening and relaxations of candidate slabs, 7 runs: from 13 s (at most 128 atoms) to 9.1 min (at most 200 atoms, 6 faces) on 16 vCPUs (AMD EPYC), summing to 37 min.", "r²SCAN single point, 24 runs: from 20 s (70 atoms, 4 k-points, cell with vacuum) to 12 min (175 atoms, 30 k-points, cell with vacuum) on 16 vCPUs, summing to 80 min.", "r²SCAN single point, 4 runs (35 atoms): from 40 s (28 k-points) to 58 s (48 k-points) on 4 vCPUs (AMD EPYC), summing to 3.3 min.", "r²SCAN single point, 2 runs (210 atoms, 25 k-points, cell with vacuum): 12 to 13 min each on 32 vCPUs (AMD EPYC).", "r²SCAN relaxation in a fixed cell, 9 runs (cell with vacuum): from 73 s (70 atoms, 10 k-points, 7 steps) to 24 min (175 atoms, 20 k-points, 11 steps) on 16 vCPUs (AMD EPYC), summing to 53 min.", "r²SCAN single point with band energies, 3 runs (cell with vacuum): from 2.5 min (105 atoms, 12 k-points, bands at 21 k-points) to 14 min (210 atoms, 9 k-points, bands at 14 k-points) on 16 vCPUs (AMD EPYC), summing to 20 min.", "r²SCAN single point with band energies (35 atoms, 24 k-points, bands at 1 k-point): 22 s on 4 vCPUs (AMD EPYC).", "HSE06 single point with band energies (35 atoms, 24 k-points, bands at 3 k-points): 97 s on 16 vCPUs (AMD EPYC).", "HSE06 single point, 2 runs (70 atoms, 4 k-points, cell with vacuum): 22 min each on 16 vCPUs (AMD EPYC).", "HSE06 single point, 2 runs (cell with vacuum): 2.9 h (105 atoms, 6 k-points) and 4.7 h (140 atoms, 4 k-points) on 32 vCPUs (Intel Xeon).", "Together these used 318 vCPU-hours.", "These runs were for 8 cuts of its faces together."]}}